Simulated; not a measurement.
{"material": "amorphous Ta₇₁Hf₁₇Zr₁₂ oxide", "nominal_atomic_percent": {"Hf": 5.07, "O": 70.19, "Ta": 21.16, "Zr": 3.58}, "how_its_cells_were_made": "The learned potential PET-MAD-S 1.6 cooled 6 melts of about 100 atoms (starting temperature 4300 to 4500 K) at 95 to 99 K/ps, with its pressure corrected to DFT's, to 45% of their starting temperature, and then to 300 K in a few ps. VASP, in r²SCAN+rVV10 without spin, then relaxed each glass's atoms and volume at 0 K. Springs kept the hot anions from pairing. So fast a quench leaves more disorder than a real glass has, and the composition may really crystallise or unmix.", "cell": "Number 4 of 6. One cell's values scatter about the glass's.", "atoms_in_the_cell": {"Hf": 5, "O": 71, "Ta": 22, "Zr": 3}, "structure": {"method": "A learned potential's quench, last relaxed in r²SCAN+rVV10 by our DFT code.", "cubic_cell_side_angstrom": 10.995, "positions_angstrom": {"Hf": [[8.21, 1.72, 7.65], [6.55, 6.83, 1.72], [2.81, 7.42, 4.92], [1.54, 3.45, 8.11], [0.76, 7.53, 7.59]], "O": [[2.95, 2.26, 0.25], [9.46, 9.84, 4.99], [10.69, 9.12, 2.27], [1.28, 1.43, 8.78], [10.24, 6.6, 8.6], [9.16, 4.67, 10.71], [5.22, 0.72, 1.2], [6.19, 4.87, 2.26], [4.1, 8.99, 5.17], [6.66, 0.95, 8.7], [6.36, 9.81, 10.45], [10.22, 7.21, 3.87], [10.43, 9.03, 7.62], [4.34, 0.56, 7.12], [3.33, 3.7, 3.08], [0.3, 5.91, 6.27], [4.98, 0.42, 4.53], [1.06, 8.32, 5.59], [7.1, 0.86, 5.98], [7.21, 2.55, 3.84], [4.73, 7.4, 8.83], [2.94, 4.41, 6.75], [5.09, 4.72, 8.97], [8.82, 3.32, 1.76], [10.76, 3.89, 8.83], [7.97, 1.37, 0.21], [10.89, 2.44, 0.68], [1.08, 2.85, 3.79], [2.21, 5.48, 4.37], [0.89, 4.69, 1.96], [3.39, 2.54, 8.68], [2.57, 9.69, 0.7], [7.52, 8.45, 8.38], [1.89, 10.06, 8.2], [2.06, 7.12, 1.25], [2.75, 7.08, 6.93], [6.89, 9.22, 5.86], [4.58, 3.17, 5.22], [2.56, 4.94, 9.15], [9.77, 4.38, 3.87], [7.06, 6.75, 10.72], [8.9, 7.29, 6.13], [10.34, 7.22, 0.36], [0.87, 10.85, 4.28], [4.97, 7.83, 0.71], [6.58, 3.09, 6.88], [1.62, 7.63, 9.37], [2.11, 8.77, 3.45], [0.01, 10.06, 10.16], [7.95, 8.4, 1.59], [5.57, 2.61, 10.53], [0.92, 3.15, 6.19], [3.71, 4.85, 0.69], [3.83, 6.78, 3.02], [8.22, 3.24, 9.0], [9.75, 1.39, 9.19], [4.4, 9.71, 2.76], [8.92, 10.78, 7.63], [7.52, 5.23, 4.84], [4.02, 0.1, 9.96], [9.42, 1.87, 5.86], [8.42, 5.99, 2.29], [6.25, 7.76, 3.5], [7.19, 10.48, 3.39], [9.01, 4.61, 6.76], [2.64, 0.75, 2.58], [2.56, 1.52, 5.28], [5.21, 5.81, 6.49], [7.44, 5.77, 8.22], [10.06, 1.54, 3.45], [0.39, 0.44, 6.67]], "Ta": [[0.02, 9.13, 4.16], [3.0, 0.52, 8.47], [5.9, 9.4, 4.23], [9.76, 5.75, 5.34], [3.87, 5.84, 7.96], [8.5, 9.02, 6.85], [10.74, 3.23, 2.44], [9.21, 5.11, 8.86], [6.25, 8.06, 9.73], [2.68, 3.56, 4.96], [3.42, 0.6, 0.91], [6.34, 0.76, 10.52], [3.49, 8.33, 1.78], [9.51, 7.55, 1.95], [4.08, 3.63, 10.2], [6.87, 4.93, 6.65], [10.84, 10.88, 8.47], [0.25, 1.57, 5.21], [9.26, 2.72, 10.66], [2.71, 5.25, 2.26], [5.34, 1.61, 5.93], [7.7, 4.23, 3.1]], "Zr": [[2.99, 10.72, 4.2], [8.28, 0.9, 4.26], [0.91, 8.42, 10.94]]}}, "density": {"method": "The volume that VASP's r²SCAN+rVV10 gave after the learned potential's quench.", "known_error": "It was 4% from the measured density (root mean square) in 45 oxide glasses and dense films.", "g_per_cm3": 7.85}, "thermal_conductivity": {"method": "Calculated by the harmonic theory of Allen and Feldman, in r²SCAN+rVV10 without spin, by our plane-wave PAW DFT code. That relaxed the cell's atoms again at its volume, to 0.003 eV/Å, and found its force constants by perturbation theory, at 500 eV and Γ. They were interpolated to 4×4×4 wavevectors, with the long-ranged forces of the Born charges. A mode's diffusivity sums its couplings to the others by the heat flux, and we gave that sum's delta function a Gaussian's standard deviation of 1.2 meV, which is four spacings of the lower half of the modes. The modes have Bose–Einstein statistics, and the structure is frozen at every temperature. Anharmonicity, the long free paths of sound waves, any electrons' heat and a film's interfaces are left out.", "known_error": "It usually reads low, and it failed its check on films. For about 55 bulk oxide glasses at room temperature, it gave a median 0.8 of the measured value, and 0.65 to 1.1 for eight in ten. About a quarter of those were measured as diffusivities, which we multiplied by our own heat capacities. For 19 oxide and nitride films the median was 0.8 too, but that range was 0.5 to 1.6, and it predicted the changes between one laboratory's films no better than assuming none. In–Zn and In–Ga–Zn oxides read 0.45 to 0.75, and no oxide of Hf or Zr could be checked. Other temperatures are nearly unchecked, and the cold values can be much lower still, as Si₃N₄'s was at 100 K.", "at_300_k_w_per_m_k": 0.686, "along_x_y_and_z_at_300_k_w_per_m_k": [0.651, 0.705, 0.703], "by_temperature_w_per_m_k": {"100 K": 0.343, "150 K": 0.468, "200 K": 0.563, "250 K": 0.634, "300 K": 0.686, "400 K": 0.754, "500 K": 0.793, "600 K": 0.817}}, "dielectric_response": {"method": "Perturbation theory in r²SCAN+rVV10 by our DFT code, on a shifted 2×2×2 mesh, with the ions' part from the harmonic modes at Γ. One soft mode can dominate that part in a cell.", "known_error": "These weren't themselves checked against measurements. In 356 oxide cells both constants were a median 2% above those of a method in VASP, whose static constant erred by about 25% against measured oxides. That one was 1.6 to 1.8 times too high for five of nine films with much La or Zr, and only 0.4 to 0.6 of the four highest measured constants, those of Nb₂O₅, SrTa₂O₆, LaLuO₃ and a bismuth borate.", "electronic_dielectric_constant": 4.4, "static_dielectric_constant": 22.1, "mean_born_charges_e": {"Hf": 5.16, "O": -2.47, "Ta": 6.09, "Zr": 5.27}}, "run_times": ["r²SCAN+rVV10 relaxation, perturbation theory with a field and Allen–Feldman sums in our DFT code (101 atoms): 679 s on 16 vCPUs (AMD EPYC)."]}